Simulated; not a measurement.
{"formula": "Sr2Ni3RhAs4", "space_group": "P-4m2", "property": "magnetic moments under pressure", "method": {"name": "r²SCAN, from cells of slightly less and more volume with the shape and atoms relaxed, at 0 K", "program": "dft", "known_error": "In our tests of r²SCAN on three strongly magnetic metals, the net moment's fall with pressure was within 12% of the measured one in two of them, but three times too small in YFe₂, and in 29 crystals whose d ln m/d ln V was 1 or more, another meta-GGA found no magnetic order in half, and typically differed by a factor of two in the rest."}, "notes": ["The remaining notes are on the crystal's structure and ground state.", "r²SCAN can give a metal moments that are too large, or that the real one lacks, and can choose the wrong order."], "caution": "Some of these results are doubtful; see the notes after them.", "structure": {"cell": {"a": 4.234, "c": 9.796}, "sites": [["Sr", "2g", 0, 0.5, 0.2546], ["Ni", "1a", 0, 0, 0], ["Ni", "2g", 0, 0.5, 0.6145], ["Rh", "1b", 0.5, 0.5, 0], ["As", "1c", 0.5, 0.5, 0.5], ["As", "1d", 0, 0, 0.5], ["As", "2g", 0, 0.5, 0.8635]], "relaxed_in": "r²SCAN", "starting_structure": "a calculated one from the Alexandria database"}, "values": {"log_moment_slope_with_log_volume": 1.93, "hydrostatic_bulk_modulus_GPa": 102}, "ground_state": {"method": "r²SCAN", "program": "dft", "energy_above_hull_meV_per_atom": 35, "magnetic_order": "antiferromagnetic", "kind_of_order_is_decided_in_this_method": false}, "notes_on_the_results": {"notes": ["With 2% less and more volume (steps of 0.02 in ln V), and the shape and atoms relaxed, in the same magnetic order, the pressure changes by +2.15 and −1.94 GPa, which is a bulk modulus of 102 GPa. Each 1% of volume changes a by 0.35% and c by 0.29%.", "The integral of the spin density's size, which is 0.14 μB per atom, changes by −3.71% when squeezed and by +4.02% when stretched, so d ln m/d ln V is 1.93.", "Its elastic constants didn't settle whether the structure is mechanically stable, and these results are for it with its symmetry kept.", "The remaining notes are on the crystal's structure and ground state.", "The magnetic order is undecided, since the lowest states are too close to rank with confidence."]}, "run_times": {"this_property": ["r²SCAN relaxation in a fixed cell, 5 runs (20 atoms, 288 k-points, spin-polarised): from 42 s (3 steps) to 92 s (5 steps) on 16 vCPUs, summing to 5.6 min."]}}